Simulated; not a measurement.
{"material": "amorphous Ge₂₈Te₅₆Se₁₆", "family": "selector and phase-change alloys", "design": {"base": "Te", "second": "Se", "second_percent": 16, "third": "Ge", "third_percent": 28, "fourth": null, "fourth_percent": 0}, "nominal_atomic_percent": {"Ge": 28.0, "Se": 16.0, "Te": 56.0}, "method": "One cell of this glass, which learned potentials quenched from the melt and DFT then relaxed. One cell's values scatter about the glass's. The melts were cooled under a load, which was chosen to bring six trial glasses near their measured densities. So fast a quench leaves more disorder than a real glass has, and the composition may really crystallise or unmix. VASP then calculated the cells in r²SCAN+rVV10 at one k-point, without spin. A cell counts as relaxed if no force is over 0.15 eV/Å. A learned potential proposes how the ions follow a strain or a field, and directions in which it slides are pinned. That can leave one cell's modulus a fifth too high. The moduli are Voigt's averages, an upper bound. Neighbours are counted within 0.4 Å of the sum of their covalent radii but not across four-membered rings, and their means are over the atoms. The mean bond length averages each kind of bond's median. The formation energy is from the elements' crystals and molecules, whose runs had their own cutoff and k-meshes, with no correction. The electrons' responses are plain r²SCAN's. The spectrum is of independent electrons on a finer mesh, with the empty bands raised by HSE06's shift. Tauc's line is fitted where α is 100,000 to 400,000 per cm. The index is at 1550 nm, from that spectrum alone. The index leaves out the defects' absorption, below the Tauc gap or under 0.25 eV in r²SCAN. A nearly gapless cell's index can be a fifth from the others'.", "check_against_measurements": {"summary": "Against measurements on chalcogenide films and glasses, this method's mean error, and its root-mean-square error in a change, were: density 3% low and 4% (32 cases, and 1 with no value); Young's modulus 14% low and 20% (32 cases); index 7% high and 11% (18 cases); dielectric constant κ 4% high and 24% (8 cases, and 2 with no value); Tauc gap 22% low and 29% (27 cases). Over amorphous materials of all sorts, they were 1% high and 2% for 50 bond lengths, and 1% high and 13% for 53 coordination numbers. Between like materials the Tauc gap did no better than predicting no change. There were too few cases to judge dielectric constant κ. No formation energy or thermal conductivity was compared.", "properties": {"density": {"bar": "met", "least_change_taken_as_resolved": "10%"}, "Young's modulus": {"bar": "missed, with an error in a change of 20%, against a bar of 13% and 44% for predicting no change", "least_change_taken_as_resolved": "22%"}, "refractive index": {"bar": "missed, with an error in a change of 11%, against a bar of 3.5% and 22% for predicting no change", "least_change_taken_as_resolved": "13%"}, "mean bond length": {"bar": "missed, with an error in a change of 2.7% among films, against a bar of 2% and 22% for predicting no change", "least_change_taken_as_resolved": "4%"}, "mean coordination number": {"bar": "missed, with an error in a change of 13% (15% among films), against a bar of 10% and 69% for predicting no change", "least_change_taken_as_resolved": "17%"}}, "failed": {"Tauc gap, between like materials": "an error in a change of 29%, against a bar of 9% and 24% for predicting no change"}}, "atoms_in_the_cell": {"Ge": 28, "Se": 16, "Te": 56}, "density_g_per_cm3": 5.181, "youngs_modulus_gpa": 18.851, "mean_coordination": 2.66, "mean_bond_length_angstrom": 2.636, "formation_energy_ev_per_atom": 0.013, "bulk_modulus_gpa": 15.243, "shear_modulus_gpa": 7.285, "failures": [], "structure_from_the_learned_potential": {"cubic_cell_side_angstrom": 14.887, "positions_angstrom": {"Ge": [[1.467, 0.306, 0.25], [14.645, 3.101, 4.814], [8.838, 5.332, 12.346], [5.544, 0.526, 4.734], [7.073, 1.809, 2.119], [1.67, 3.843, 1.696], [0.166, 11.869, 1.147], [9.374, 1.19, 14.773], [0.264, 11.869, 13.573], [1.063, 10.46, 10.901], [14.277, 11.515, 5.307], [11.876, 3.015, 12.673], [0.826, 5.322, 7.561], [4.489, 1.44, 9.517], [8.245, 10.168, 0.445], [9.029, 6.958, 3.796], [3.29, 4.861, 13.391], [10.77, 7.642, 11.371], [3.587, 2.511, 12.44], [12.615, 2.579, 8.456], [1.597, 9.287, 3.636], [6.771, 12.554, 2.409], [2.446, 13.997, 11.518], [0.952, 6.498, 10.774], [9.674, 0.285, 11.407], [10.712, 14.11, 8.453], [13.468, 14.329, 3.608], [4.308, 6.663, 9.287]], "Se": [[10.027, 2.625, 11.199], [2.34, 4.894, 9.653], [0.618, 2.623, 14.844], [8.448, 14.467, 13.293], [9.64, 4.645, 3.477], [8.67, 7.853, 12.495], [1.897, 8.509, 9.797], [6.279, 11.499, 0.201], [11.72, 1.42, 14.445], [2.258, 1.611, 10.542], [13.633, 13.772, 1.247], [1.707, 10.411, 5.684], [0.506, 13.672, 4.733], [1.949, 2.864, 3.864], [10.25, 5.595, 10.331], [2.415, 11.15, 12.777]], "Te": [[5.004, 8.696, 12.72], [4.589, 2.862, 7.36], [2.142, 6.784, 4.106], [10.191, 11.833, 7.332], [0.037, 14.416, 12.876], [0.303, 6.05, 1.99], [11.795, 13.822, 10.801], [13.441, 8.968, 8.494], [8.074, 12.067, 9.617], [3.24, 9.731, 1.65], [6.672, 7.679, 2.985], [11.019, 11.991, 1.723], [6.327, 3.013, 4.342], [5.091, 9.419, 10.032], [14.138, 9.825, 2.465], [7.628, 3.196, 14.878], [9.472, 7.908, 6.156], [4.097, 4.55, 0.96], [10.231, 10.912, 13.895], [13.616, 10.392, 12.077], [10.944, 9.577, 9.612], [11.853, 0.65, 6.701], [5.995, 2.56, 11.321], [3.419, 0.394, 6.19], [6.615, 11.767, 6.215], [3.916, 0.34, 13.82], [8.337, 0.222, 9.157], [13.671, 6.022, 9.362], [7.851, 7.548, 0.409], [11.127, 5.145, 14.146], [11.497, 12.931, 4.511], [11.672, 4.729, 6.936], [2.646, 12.467, 1.563], [12.601, 7.298, 13.253], [6.414, 4.917, 8.68], [1.301, 12.328, 9.091], [0.251, 2.595, 7.368], [13.567, 11.996, 8.044], [4.717, 13.802, 8.911], [14.102, 2.903, 11.489], [10.947, 7.951, 2.366], [13.433, 5.44, 4.867], [7.716, 14.243, 5.611], [6.396, 6.334, 6.25], [5.357, 6.008, 12.159], [5.877, 12.853, 11.302], [7.705, 9.224, 9.25], [4.075, 7.851, 6.586], [11.919, 8.709, 4.923], [1.076, 6.275, 13.37], [9.153, 3.628, 5.711], [12.8, 1.94, 3.455], [4.978, 11.353, 4.093], [9.159, 0.255, 2.303], [4.983, 0.173, 2.193], [8.857, 10.703, 2.958]]}}, "structure_relaxed_by_dft": {"cubic_cell_side_angstrom": 14.958, "positions_angstrom": {"Ge": [[1.394, 0.398, 0.34], [14.738, 3.081, 4.696], [8.889, 5.426, 12.455], [5.703, 0.426, 4.85], [7.357, 1.788, 2.214], [1.672, 3.867, 1.674], [0.102, 11.79, 1.159], [9.522, 1.159, 14.845], [0.247, 11.865, 13.655], [1.153, 10.459, 11.002], [14.366, 11.545, 5.407], [12.011, 3.094, 12.755], [0.772, 5.363, 7.599], [4.561, 1.312, 9.454], [8.249, 10.288, 0.32], [8.867, 7.067, 3.876], [3.253, 4.854, 13.385], [10.793, 7.789, 11.442], [3.603, 2.506, 12.436], [12.637, 2.575, 8.369], [1.665, 9.29, 3.779], [6.599, 12.374, 2.395], [2.664, 14.033, 11.781], [0.866, 6.459, 10.824], [9.805, 0.361, 11.474], [10.746, 14.25, 8.463], [13.475, 14.336, 3.615], [4.29, 6.62, 9.399]], "Se": [[10.132, 2.71, 11.325], [2.218, 4.827, 9.687], [0.598, 2.716, 14.858], [8.606, 14.519, 13.354], [9.559, 4.78, 3.492], [8.678, 7.953, 12.556], [1.895, 8.458, 9.897], [6.215, 11.561, 0.145], [11.859, 1.436, 14.47], [2.367, 1.446, 10.587], [13.667, 13.745, 1.227], [1.729, 10.43, 5.829], [0.453, 13.758, 4.757], [1.992, 2.806, 3.792], [10.22, 5.737, 10.404], [2.413, 11.065, 12.959]], "Te": [[5.044, 8.734, 12.715], [4.435, 2.777, 7.297], [2.364, 6.805, 4.238], [10.184, 11.935, 7.438], [0.138, 14.463, 12.948], [0.398, 6.117, 2.082], [11.932, 14.0, 10.772], [13.482, 8.992, 8.55], [8.1, 12.167, 9.758], [3.216, 9.75, 1.722], [6.56, 7.824, 2.96], [11.118, 12.227, 1.568], [6.363, 2.941, 4.372], [5.015, 9.46, 9.996], [14.234, 9.785, 2.626], [7.76, 3.152, 0.026], [9.321, 7.956, 6.266], [4.09, 4.582, 0.884], [10.189, 10.998, 13.815], [13.708, 10.472, 12.001], [10.992, 9.719, 9.646], [11.762, 0.707, 6.6], [6.03, 2.417, 11.328], [3.429, 0.343, 6.096], [6.897, 11.691, 6.156], [3.887, 0.505, 14.061], [8.423, 0.339, 9.266], [13.624, 6.063, 9.405], [7.75, 7.69, 0.409], [11.242, 5.225, 14.217], [11.526, 12.872, 4.434], [11.812, 4.791, 6.815], [2.569, 12.445, 1.631], [12.669, 7.43, 13.286], [6.353, 4.841, 8.739], [1.447, 12.392, 9.234], [0.212, 2.617, 7.272], [13.781, 12.052, 8.157], [4.729, 13.739, 8.872], [14.215, 2.984, 11.564], [10.732, 8.301, 2.488], [13.535, 5.432, 4.551], [7.889, 14.295, 5.794], [6.376, 6.305, 6.317], [5.328, 6.034, 12.185], [5.8, 13.032, 11.344], [7.613, 9.352, 9.274], [4.114, 7.905, 6.61], [11.84, 8.682, 5.055], [1.052, 6.262, 13.429], [9.338, 3.717, 5.753], [12.862, 1.9, 3.382], [4.881, 11.676, 4.335], [9.448, 0.217, 2.323], [5.399, 14.855, 2.254], [8.902, 10.879, 2.865]]}}, "run_times": ["melt and quench on a learned NEP in LAMMPS, and an anneal on PET-MAD-S 1.6, 6 runs (100 atoms): 673 to 742 s each on 4 vCPUs (Intel Xeon).", "r²SCAN+rVV10 relaxation in VASP, 6 runs (100 atoms): 939 to 1,216 s each on 16 vCPUs (AMD EPYC, Intel Xeon).", "r²SCAN response to a field in VASP, 4 runs (100 atoms): 1,127 to 3,684 s each on 16 vCPUs (AMD EPYC, Intel Xeon).", "r²SCAN+rVV10 force constants in VASP, 4 runs (100 atoms): 676 to 1,072 s each on 16 vCPUs (AMD EPYC).", "r²SCAN+rVV10 elastic constants in VASP, 6 runs (100 atoms): 719 to 1,774 s each on 16 vCPUs (AMD EPYC, Intel Xeon).", "HSE06 levels in VASP, 4 runs (100 atoms): 171 to 262 s each on 16 vCPUs (AMD EPYC, Intel Xeon).", "r²SCAN optical spectrum in VASP, 4 runs (100 atoms): 583 to 949 s each on 16 vCPUs (AMD EPYC, Intel Xeon)."]}